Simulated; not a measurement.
{"formula": "Rb2LiSbCl6", "space_group": "Fm-3m", "property": "effective masses", "method": {"name": "r²SCAN+rVV10 without spin–orbit coupling or phonons, as the bare bands' conductivity masses, averaged over each edge's carriers at 300 K", "program": "The DFT code and BoltzTraP2 26.3.1", "known_error": "In our tests against HSE06 with spin–orbit coupling, r²SCAN's mean masses were 8% off for the electrons of 12 semiconductors and 13% off for the holes of nine, which were mostly too light."}, "notes": ["The distance to the next band is the least at one k-point, among the states within 0.1 eV of the edge.", "Spin–orbit coupling on its heavy atoms can change the masses markedly.", "The remaining notes are on the crystal's structure and ground state.", "The gap of a halide in r²SCAN+rVV10 is typically 25 to 35% too narrow, by our tests.", "With spin–orbit coupling a gap in r²SCAN+rVV10 is usually too narrow, so it needn't be nearer the real one than the gap without."], "caution": "Some of these results are doubtful; see the notes after them.", "values": {"electron_mass_mₑ": 0.73, "electron_density_of_states_mass_mₑ": 2.3, "effective_density_of_conduction_states_at_300_K_per_cm3": 8.9e+19, "conduction_bottom_at": "L", "distance_to_the_next_conduction_band_eV": 0.38, "hole_mass_mₑ": 1.3, "hole_density_of_states_mass_mₑ": 4.4, "effective_density_of_valence_states_at_300_K_per_cm3": 2.3e+20, "valence_top_at": "X", "distance_to_the_next_valence_band_eV": 1.23}, "structure": {"cell": {"a": 10.284}, "sites": [["Rb", "8c", 0.25, 0.25, 0.25], ["Li", "4a", 0, 0, 0], ["Sb", "4b", 0.5, 0.5, 0.5], ["Cl", "24e", 0.2444, 0, 0]], "relaxed_in": "r²SCAN+rVV10", "starting_structure": "a calculated one from the Materials Project"}, "ground_state": {"method": "r²SCAN+rVV10", "program": "dft", "energy_above_hull_meV_per_atom": 17, "magnetic_order": "none"}, "notes_on_the_results": {"notes": ["With spin–orbit coupling the conduction bottom is at Γ, so the electrons' masses may differ from these."]}, "run_times": {"this_property": ["r²SCAN+rVV10 single point with band energies, 2 runs (10 atoms, 4×4×4 k-mesh): 7 s (bands at 12 k-points) and 8 s (bands at 16 k-points) on 4 vCPUs (AMD EPYC).", "r²SCAN+rVV10 single point with band energies, 4 runs (10 atoms, 4×4×4 k-mesh): from 6 s (bands at 96 k-points) to 17 s (bands at 320 k-points) on 16 vCPUs, summing to 46 s.", "BoltzTraP2, band interpolation and Boltzmann transport (10 atoms, 4 bands, 327 irreducible k-points): 8 s on 4 vCPUs (Intel Xeon).", "Together these used 14 vCPU-minutes."]}}